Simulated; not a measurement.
{"formula": "CoNi2Pd", "space_group": "R3m", "property": "electric field gradients and quadrupole couplings", "method": {"name": "r²SCAN", "program": "our DFT code", "known_error": "In our tests on 74 crystals, none a known magnet or with a U, 83 quadrupole couplings lay typically 10% from the measured ones, but small ones can be far off, and in four salts with nearly degenerate d orbitals Fe's Mössbauer splittings were mostly 1.6 to 3 times too large."}, "notes": ["The gradients are for atoms at rest. Vzz is the tensor's principal value of largest size. A coupling is the size of eQVzz/h, for the isotope's tabulated quadrupole moment Q (Stone, IAEA, INDC(NDS)-0833, 2021). A site's number counts its element's sites in the structure's order.", "The gradient at Pd is what is left of large parts that cancel. In our repeats of gradients over 0.3 × 10²¹ V/m² that passed our other checks, our DFT code's and VASP's sizes differed by over a quarter at 3 of 36 sites of Pd and 12 of 55 of Pt.", "The gradients are those of the magnetic state, whose order, uneven filling of the orbitals or slight distortion can give a site a gradient or an asymmetry that the structure's symmetry forbids. Where it makes a site's atoms differ, the largest is given. An NQR line leaves out the hyperfine field of that order, which would split it.", "The remaining notes are on the crystal's structure and ground state.", "r²SCAN puts the magnetic metals Cr, Fe and Co too low in energy beside many of their compounds, so one that has been made can seem unstable, most of all where that element is among its competing phases.", "r²SCAN can give a metal moments that are too large, or that the real one lacks, and can choose the wrong order."], "caution": "Some of these results are doubtful; see the notes after them.", "structure": {"cell": {"a": 2.579, "c": 24.707}, "sites": [["Co", "3a", 0, 0, 0], ["Ni", "3a", 0, 0, 0.2553], ["Ni", "3a", 0, 0, 0.4112], ["Pd", "3a", 0, 0, 0.8332]], "relaxed_in": "r²SCAN", "starting_structure": "a calculated one from the Alexandria database"}, "values": {"sites": {"Co": {"Vzz_1e21_V_per_m2": 0.31, "asymmetry": 0.0, "Vzz_axis": "along c", "isotope": "59Co", "quadrupole_coupling_size_MHz": 3.13, "highest_NQR_line_MHz": 0.671}, "Ni1": {"Vzz_1e21_V_per_m2": 1.78, "asymmetry": 0.0, "isotope": "61Ni", "quadrupole_coupling_size_MHz": 6.98, "highest_NQR_line_MHz": 3.49}, "Ni2": {"Vzz_1e21_V_per_m2": 2.22, "asymmetry": 0.0, "isotope": "61Ni", "quadrupole_coupling_size_MHz": 8.68, "highest_NQR_line_MHz": 4.34}, "Pd": {"Vzz_1e21_V_per_m2": 1.24, "asymmetry": 0.0, "isotope": "105Pd", "quadrupole_coupling_size_MHz": 19.8, "highest_NQR_line_MHz": 5.94}}}, "ground_state": {"method": "r²SCAN", "program": "our DFT code", "energy_above_hull_meV_per_atom": 87, "magnetic_order": "ferromagnetic"}, "notes_on_the_results": {"notes": ["By Löwdin's projections, Co's d orbitals hold 7.70 electrons, and dxy + dx²−y² − (dxz + dyz)/2 − dz² is +0.06, with z along the axis of Vzz. These counts move charge from anions to cations, so they compare only between sites with like neighbours, and to about 0.03 electron. A positive imbalance makes Vzz more positive, but uneven p orbitals, which aren't counted, often outweigh it.", "The gradient at Ni1 and Ni2 is less sure than the known error says. In our repeats of gradients over 0.3 × 10²¹ V/m² that passed our other checks, our DFT code's and VASP's sizes differed by over a quarter at 17 of 48 sites of Ni and 12 of 44 of Ir, against 4% of all others.", "At Ni1, Ni2 and Pd, a coarser mesh of k-points may change the gradient by up to a quarter, or by 0.04 × 10²¹ V/m² where it is small."]}, "run_times": {"this_property": ["Our DFT code, r²SCAN single point with electric field gradients, 2 runs (4 atoms, spin-polarised): 96 s (8,192 k-points) and 3.9 min (21,296 k-points) on 16 vCPUs (Intel Xeon).", "Our DFT code, r²SCAN single point (4 atoms, 5,400 k-points, spin-polarised): 96 s on 16 vCPUs (Intel Xeon).", "Together these used 1.9 vCPU-hours."]}}